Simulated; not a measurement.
{"formula": "CaAgZn2F8", "space_group": "I-4m2", "property": "electric field gradients and quadrupole couplings", "method": {"name": "r²SCAN", "program": "dft", "known_error": "In our tests on 74 crystals, none a known magnet or with a U, 83 quadrupole couplings lay typically 10% from the measured ones, but small ones can be far off, and in four salts with nearly degenerate d orbitals Fe's Mössbauer splittings were mostly 1.6 to 3 times too large."}, "notes": ["The gradients are for atoms at rest. Vzz is the tensor's principal value of largest size. A coupling is the size of eQVzz/h, for the isotope's tabulated quadrupole moment Q (Stone, IAEA, INDC(NDS)-0833, 2021). A site's number counts its element's sites in the structure's order.", "The gradients are those of the magnetic state, whose order, uneven filling of the orbitals or slight distortion can give a site a gradient or an asymmetry that the structure's symmetry forbids. Where it makes a site's atoms differ, the largest is given. An NQR line leaves out the hyperfine field of that order, which would split it.", "The remaining notes are on the crystal's structure and ground state.", "r²SCAN can choose the wrong magnetic order, or give one to a crystal that really has none."], "caution": "The crystal's structure or ground state is in some doubt; see the notes after the results.", "values": {"sites": {"Ag": {"Vzz_1e21_V_per_m2": -28.1, "asymmetry": 0.0}, "Ca": {"Vzz_1e21_V_per_m2": 4.39, "asymmetry": 0.0, "isotope": "43Ca", "quadrupole_coupling_size_MHz": 4.33, "highest_NQR_line_MHz": 0.928}, "Zn1": {"Vzz_1e21_V_per_m2": -5.39, "asymmetry": 0.0, "Vzz_axis": "along c", "isotope": "67Zn", "quadrupole_coupling_size_MHz": 15.9, "highest_NQR_line_MHz": 4.77}, "Zn2": {"Vzz_1e21_V_per_m2": -4.66, "asymmetry": 0.01, "Vzz_axis": "along c", "isotope": "67Zn", "quadrupole_coupling_size_MHz": 13.8, "highest_NQR_line_MHz": 4.13}, "F1": {"Vzz_1e21_V_per_m2": 6.76, "asymmetry": 0.37}, "F2": {"Vzz_1e21_V_per_m2": 12.6, "asymmetry": 0.36}}}, "structure": {"cell": {"a": 7.02, "c": 6.968}, "sites": [["Ag", "2a", 0, 0, 0], ["Ca", "2c", 0, 0.5, 0.25], ["Zn", "2b", 0, 0, 0.5], ["Zn", "2d", 0, 0.5, 0.75], ["F", "8i", 0.1926, 0, 0.687], ["F", "8i", 0.3085, 0, 0.0552]], "relaxed_in": "r²SCAN", "starting_structure": "a calculated one from the Alexandria database"}, "ground_state": {"method": "r²SCAN", "program": "dft", "energy_above_hull_meV_per_atom": 127, "magnetic_order": "antiferromagnetic"}, "notes_on_the_results": {"notes": ["The remaining notes are on the crystal's structure and ground state.", "Without a U, the gap in r²SCAN of a compound with moments on an open d shell can be several times too narrow."]}, "run_times": {"this_property": ["r²SCAN single point with electric field gradients (24 atoms, 128 k-points, spin-polarised): 54 s on 16 vCPUs (AMD EPYC)."]}}